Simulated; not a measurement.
{"formula": "LaAlTe2", "space_group": "Pm", "property": "spin–orbit splittings at the band edges", "method": {"name": "r²SCAN with spin–orbit coupling", "program": "dft", "known_error": "In our tests on 11 semiconductors with no atom heavier than tellurium, r²SCAN's split-off energies were typically 5% under the measured ones (in Carrier and Wei, arXiv:cond-mat/0403409), while its gaps are usually too narrow, and its spin splittings have had only one test against measurement (Sakano et al., arXiv:1205.3005)."}, "notes": ["The bands, and so the gap, were made self-consistent with spin–orbit coupling, with no atom moved.", "Coordinates of k are in the reciprocal axes of the conventional cell.", "The remaining notes are on the crystal's structure and ground state.", "Without spin–orbit coupling, a narrow gap in r²SCAN+rVV10 of a compound of Sb, Te, Hg or Tl can be too wide as well as too narrow."], "structure": {"cell": {"a": 4.488, "b": 4.405, "c": 6.33, "beta": 110.51}, "sites": [["La", "1a", 0, 0, 0], ["Al", "1b", 0.3173, 0.5, 0.399], ["Te", "1a", 0.7184, 0, 0.4174], ["Te", "1b", 0.4232, 0.5, 0.8425]], "relaxed_in": "r²SCAN+rVV10", "starting_structure": "a calculated one from the Alexandria database"}, "values": {"r²SCAN_gap_without_the_coupling_eV": 0.54, "r²SCAN_gap_with_the_coupling_eV": 0.47, "valence_top_at": "near k = (0.45, 0, −0.29)", "conduction_bottom_at": "near k = (0.02, 0, −0.38)", "valence_spin_splitting_meV": 130, "conduction_spin_splitting_meV": 10}, "ground_state": {"method": "r²SCAN+rVV10", "program": "dft", "energy_above_hull_meV_per_atom": 54, "magnetic_order": "none"}, "notes_on_the_results": {"notes": ["Without the coupling, neither edge is a threefold level that lies clear of the other bands, so no split-off energy is given.", "Spins at the valence edge: the band's two branches lie 125 meV apart, with their spins along [0 1 0]. The edge is a valley away from the k-points at which time reversal makes them meet, so it has no linear coefficient. Of such points the band comes nearest to the edge at the zone-boundary point k = (0.5, 0, −0.5), 117 meV lower, near which its branches part by 2αk, with α of 0.89 eV Å along [0 1 0], 0.36 along [2 0 3], and next to nothing at right angles to both.", "Spins at the conduction edge: the band's two branches lie 9.9 meV apart. The edge lies 0.137 Å⁻¹ from the zone-boundary point k = (0, 0, 0.5), where time reversal makes them meet, and 44 meV lower than the band there. That is more than the splitting, so the edge has been moved by something else, and no linear coefficient describes it. Close to that point the band's branches part by 2αk, with α of 0.20 eV Å roughly along [1 0 0], 0.05 along [0 1 0], and next to nothing at right angles to both, which doesn't count as the edge's."]}, "run_times": {"this_property": ["r²SCAN single point, 2 runs (4 atoms): 10 s (72 k-points) and 17 s (350 k-points) on 4 vCPUs (AMD EPYC).", "r²SCAN single point with band energies, 3 runs (4 atoms, 200 k-points): from 15 s (bands at 10 k-points) to 32 s (bands at 306 k-points) on 4 vCPUs (AMD EPYC), summing to 63 s.", "r²SCAN+SOC single point with band energies (4 atoms, 120 k-points, with a search for the band edges over many further k-points): 19 s on 16 vCPUs (AMD EPYC).", "Together these used 11 vCPU-minutes."]}}